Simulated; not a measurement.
{"material": "amorphous SiO₂/largely crystalline HfO₂ with an oxide layer of 75% Pr and 25% Ba", "family": "dipole layers between amorphous silica and largely crystalline hafnia", "design": {"dopant": "Ba", "codopant": "Pr", "share": 75}, "added_cations_1e14_per_cm2": {"Ba": 1.81, "Pr": 5.44}, "method": "Learned potentials made this structure. NEP89 quenched the two films, and PET-MAD relaxed them, and then, with every mass set to 25 u, melted the middle of the stack at 5000 K, held it at 3200 K for 4.5 ps, cooled it to 1400 K in 9 ps and then to 100 K, and relaxed it. r²SCAN in our DFT code at 500 eV (PAW, Γ point, dipole correction) then relaxed it for up to 12 steps, towards 0.12 eV/Å. Atoms tagged 0 stayed where the potentials put them, and those tagged 2 moved as one body. The undoped stacks' and crystalline oxides' values were calculated beforehand in our DFT code, with the same PAW files. A threshold shift is the vacuum step of a blank, which is the same stack with a layer of HfO₂, less this stack's. The learned potential is poor for open 4f shells, so it melted La in place of Pr, and only the DFT relaxation tells the two apart. There Pr is trivalent, with its 4f electrons held in the core, so their levels are left out of the gap.", "check_against_measurements": "This method missed its check: for six elements, differences between mean shifts were 0.32 V off, where 0.25 was allowed and predicting no change gives 0.44. That supports a large change's direction, and not its size. The other quantities are unchecked. No measured shift was compared for Ba. No measured shift was compared for Pr.", "limits": "There is no silicon channel, gate metal or fixed charge, and the layer was put at the interface by hand. The potentials have no explicit long-range electrostatics. PET-MAD's energies favour large dipoles more than r²SCAN's do, so it probably exaggerates differences between layers. The slab's free faces can set its gap. The melt's height is fixed by an assumed volume for each oxide, which the added thickness mostly repeats.", "note": "This is one small glass. Its step scatters from glass to glass by 0.6 to 1.2 V, depending on the layer, so only the mean of many is a prediction. A state's shares are as our DFT code divides it among the atoms, and another division would give other shares.", "caution": "Some of these results are doubtful; see the notes after them.", "zero_of_the_shifts": "The blank only adds HfO₂ to HfO₂, which should shift nothing, yet its vacuum step lies 0.26 ± 0.05 V from that of the stack with no layer, for an unknown cause. So the zero of these shifts is unsure by about that much, and those from the blank were mostly more negative than the measured ones.", "threshold_shift_of_all_cells_V": {"mean": -0.905, "standard_error": 0.081, "cells": 128, "mean_from_the_stack_with_no_layer": -0.641}, "r2SCAN": {"vacuum_step_hafnia_less_silica_eV": -0.675, "slab_gap_eV": 4.084, "highest_filled_state_shares": {"O": 0.95, "Si": 0.0, "Hf": 0.05, "Ba": 0.0, "Pr": 0.0}, "lowest_empty_state_shares": {"O": 0.58, "Si": 0.04, "Hf": 0.11, "Ba": 0.07, "Pr": 0.2}, "threshold_shift_V": -1.002, "largest_force_left_eV_per_angstrom": 0.109, "dopants": {"Ba": {"effective_coordination_number": 6.09, "oxygen_bond_angstrom": 2.713, "share_of_its_oxygens_on_Si": 0.67, "share_of_its_oxygens_on_Hf": 0.42}, "Pr": {"effective_coordination_number": 5.36, "oxygen_bond_angstrom": 2.384, "share_of_its_oxygens_on_Si": 0.62, "share_of_its_oxygens_on_Hf": 0.47}}, "Si_O_Si_bridges": 39, "oxygens_on_one_Si": 18, "O_O_bonds": 0}, "structure_from_the_learned_potentials": {"cell_angstrom": [10.5, 10.5, 30.0], "elements": "O O O O Si O O Si Si Si O O Si O O O O Si Si O O O O O Si Si O Si O O O O O Si Si Si O Si Si Si Si O O O O O O Si O O O O O O O O O O Si Si Si O O Si O O Si O O O Si O O O Hf O O Hf O O O Hf O O Hf O Hf Hf O O O O Hf Hf Hf O O O Hf Hf O O O O O O O Hf Hf Hf Hf O O Hf Hf O O O O Hf O O Hf Hf O Hf O Hf O O O Hf O O O O O O Hf O O O O O Ba Pr Ba O Pr Pr Pr O Pr O Pr O O O O O O O O", "tags": "0100101111100111011011101001101010000000011100100110101000010000011011102121121212222122211211122112222222111111122211111211211212121212222212111111111111111111111", "positions_angstrom": [[6.782, 2.084, 7.724], [8.941, 8.538, 11.002], [2.41, 1.189, 8.522], [6.141, 0.869, 5.485], [5.521, 8.233, 11.494], [6.708, 7.78, 6.753], [8.351, 0.203, 13.704], [2.022, 1.104, 12.488], [9.833, 5.037, 9.951], [1.992, 5.343, 15.062], [1.41, 5.282, 13.44], [4.824, 8.987, 5.606], [7.979, 6.825, 7.171], [5.685, 1.848, 12.576], [4.664, 5.475, 10.601], [6.544, 7.768, 10.325], [10.348, 5.186, 8.406], [2.907, 1.868, 9.894], [8.15, 7.569, 10.042], [9.706, 1.882, 8.127], [1.708, 1.883, 11.032], [1.076, 9.55, 19.801], [9.343, 3.612, 10.41], [5.014, 4.557, 7.922], [5.433, 0.833, 11.36], [10.426, 5.354, 6.791], [1.465, 5.712, 6.339], [0.686, 6.336, 12.388], [1.978, 9.204, 9.709], [2.702, 5.34, 8.617], [0.538, 5.486, 11.01], [10.083, 3.88, 6.235], [9.902, 6.924, 13.122], [9.359, 0.531, 8.961], [7.016, 2.098, 6.112], [4.957, 0.007, 6.213], [5.346, 5.989, 5.663], [6.513, 0.741, 8.581], [1.21, 9.049, 8.245], [5.143, 7.518, 6.273], [9.977, 2.309, 6.581], [8.558, 6.008, 10.404], [0.625, 0.96, 13.294], [5.732, 7.489, 12.89], [9.336, 6.486, 6.296], [7.905, 10.429, 8.6], [3.963, 0.892, 10.678], [2.366, 6.455, 7.49], [0.948, 1.643, 6.246], [5.71, 9.837, 11.919], [6.36, 1.218, 10.114], [7.331, 5.355, 7.36], [3.993, 8.197, 10.965], [8.602, 1.874, 5.772], [3.6, 3.325, 9.813], [1.222, 7.476, 8.035], [6.362, 3.542, 5.711], [3.753, 7.246, 7.136], [2.174, 0.802, 6.926], [8.33, 0.295, 15.347], [5.979, 4.816, 6.641], [10.334, 9.829, 8.52], [5.356, 10.391, 7.81], [4.13, 4.898, 9.238], [1.809, 9.721, 6.897], [9.412, 9.615, 15.814], [6.292, 2.812, 13.797], [3.577, 0.885, 6.105], [9.49, 0.699, 10.56], [7.832, 3.128, 13.493], [2.511, 8.759, 11.151], [8.545, 7.534, 8.491], [7.601, 5.589, 22.689], [7.172, 1.262, 18.085], [2.349, 6.708, 22.985], [10.254, 0.756, 18.138], [1.882, 2.353, 18.611], [9.351, 1.457, 22.987], [8.864, 1.717, 15.914], [7.599, 8.116, 22.497], [1.754, 6.789, 15.674], [4.099, 4.125, 24.085], [4.091, 2.868, 22.502], [5.849, 8.081, 24.448], [2.349, 1.46, 22.987], [5.607, 4.269, 13.535], [5.851, 6.707, 22.98], [4.098, 9.374, 24.083], [2.352, 5.274, 24.515], [2.359, 6.853, 20.916], [4.349, 0.67, 18.693], [0.596, 8.115, 22.499], [7.698, 7.697, 20.188], [7.458, 0.975, 20.04], [3.796, 2.555, 19.605], [5.852, 5.273, 24.509], [0.597, 2.866, 22.504], [4.469, 2.92, 17.608], [10.306, 9.393, 17.6], [5.85, 1.458, 22.985], [9.35, 2.83, 24.457], [2.347, 8.082, 24.455], [5.849, 0.022, 24.512], [2.35, 0.024, 24.513], [4.099, 0.343, 22.693], [7.599, 2.865, 22.501], [9.278, 8.378, 18.988], [5.378, 1.18, 16.971], [8.484, 2.926, 17.545], [0.739, 1.042, 19.904], [3.921, 5.968, 19.92], [3.483, 5.602, 17.868], [2.648, 4.324, 19.907], [0.599, 9.37, 24.084], [7.6, 9.37, 24.082], [9.35, 0.02, 24.514], [1.672, 9.173, 17.082], [6.806, 9.512, 19.984], [5.812, 6.698, 20.881], [2.916, 7.558, 17.209], [9.385, 6.801, 20.943], [7.6, 0.34, 22.695], [1.445, 4.495, 18.207], [7.04, 4.569, 20.512], [9.349, 8.079, 24.451], [0.598, 7.631, 20.229], [5.183, 4.216, 20.001], [7.601, 4.124, 24.082], [5.719, 1.467, 20.849], [9.348, 5.273, 24.511], [7.88, 3.076, 19.615], [0.6, 4.122, 24.088], [2.578, 1.265, 20.82], [5.848, 2.833, 24.453], [4.063, 0.16, 15.882], [0.6, 0.339, 22.694], [0.602, 5.588, 22.695], [2.348, 2.832, 24.459], [9.351, 6.706, 22.982], [4.091, 8.118, 22.499], [9.392, 1.126, 20.792], [4.098, 5.591, 22.694], [10.116, 3.857, 18.18], [7.525, 5.938, 19.247], [1.781, 1.439, 16.039], [4.28, 9.676, 20.399], [7.595, 5.702, 12.848], [3.513, 4.984, 14.689], [3.633, 4.235, 12.463], [5.186, 9.154, 14.689], [9.932, 9.311, 12.806], [4.548, 7.558, 16.093], [9.43, 2.232, 12.154], [1.613, 7.63, 11.945], [5.228, 4.775, 16.353], [2.998, 2.051, 13.311], [6.823, 10.348, 15.848], [1.092, 6.563, 18.584], [7.375, 4.256, 16.76], [2.385, 9.993, 12.235], [3.905, 7.857, 19.008], [1.491, 4.199, 16.115], [5.81, 2.372, 15.264]]}, "structure_after_r2SCAN": {"cell_angstrom": [10.5, 10.5, 30.0], "elements": "O O O O Si O O Si Si Si O O Si O O O O Si Si O O O O O Si Si O Si O O O O O Si Si Si O Si Si Si Si O O O O O O Si O O O O O O O O O O Si Si Si O O Si O O Si O O O Si O O O Hf O O Hf O O O Hf O O Hf O Hf Hf O O O O Hf Hf Hf O O O Hf Hf O O O O O O O Hf Hf Hf Hf O O Hf Hf O O O O Hf O O Hf Hf O Hf O Hf O O O Hf O O O O O O Hf O O O O O Ba Pr Ba O Pr Pr Pr O Pr O Pr O O O O O O O O", "tags": "0100101111100111011011101001101010000000011100100110101000010000011011102121121212222122211211122112222222111111122211111211211212121212222212111111111111111111111", "positions_angstrom": [[6.782, 2.084, 7.724], [8.983, 8.399, 11.049], [2.41, 1.189, 8.522], [6.141, 0.869, 5.485], [5.647, 8.432, 11.45], [6.708, 7.78, 6.753], [8.339, 0.404, 13.372], [2.01, 1.17, 12.391], [9.702, 5.063, 9.911], [1.967, 5.379, 14.829], [1.528, 5.268, 13.182], [4.824, 8.987, 5.606], [7.979, 6.825, 7.171], [5.641, 2.224, 12.391], [4.625, 5.544, 10.577], [6.556, 8.026, 10.187], [10.348, 5.186, 8.406], [2.894, 1.906, 9.867], [8.123, 7.553, 10.04], [9.706, 1.882, 8.127], [1.659, 1.938, 10.949], [0.954, 9.828, 19.31], [9.329, 3.588, 10.272], [5.014, 4.557, 7.922], [5.416, 1.01, 11.35], [10.426, 5.354, 6.791], [1.465, 5.712, 6.339], [0.764, 6.429, 12.277], [2.081, 9.239, 9.623], [2.702, 5.34, 8.617], [0.353, 5.614, 10.953], [10.083, 3.88, 6.235], [10.164, 7.105, 13.206], [9.359, 0.531, 8.961], [7.016, 2.098, 6.112], [4.957, 0.007, 6.213], [5.346, 5.989, 5.663], [6.513, 0.741, 8.581], [1.21, 9.049, 8.245], [5.143, 7.518, 6.273], [9.977, 2.309, 6.581], [8.362, 5.953, 10.374], [0.641, 1.11, 13.245], [6.009, 7.666, 12.796], [9.336, 6.486, 6.296], [7.905, 10.429, 8.6], [3.938, 0.941, 10.68], [2.366, 6.455, 7.49], [0.948, 1.643, 6.246], [5.727, 10.046, 11.986], [6.344, 1.271, 10.083], [7.331, 5.355, 7.36], [4.102, 8.375, 11.004], [8.602, 1.874, 5.772], [3.618, 3.344, 9.811], [1.222, 7.476, 8.035], [6.362, 3.542, 5.711], [3.753, 7.246, 7.136], [2.174, 0.802, 6.926], [8.372, 0.494, 15.007], [5.979, 4.816, 6.641], [10.334, 9.829, 8.52], [5.356, 10.391, 7.81], [4.13, 4.898, 9.238], [1.809, 9.721, 6.897], [9.478, 9.794, 15.373], [6.373, 3.113, 13.624], [3.577, 0.885, 6.105], [9.515, 0.632, 10.563], [7.893, 3.376, 13.251], [2.578, 8.821, 11.077], [8.545, 7.534, 8.491], [7.42, 5.891, 22.187], [7.177, 1.521, 17.674], [2.168, 7.01, 22.484], [10.35, 0.988, 17.586], [1.854, 2.682, 18.193], [9.17, 1.758, 22.485], [8.873, 1.93, 15.542], [7.418, 8.417, 21.995], [1.928, 6.914, 15.235], [3.918, 4.426, 23.584], [3.91, 3.17, 22.001], [5.669, 8.383, 23.947], [2.168, 1.761, 22.485], [5.694, 4.591, 13.513], [5.67, 7.009, 22.479], [3.918, 9.676, 23.582], [2.171, 5.576, 24.014], [2.162, 7.159, 20.437], [4.155, 0.94, 18.225], [0.415, 8.416, 21.998], [7.522, 8.07, 19.626], [7.3, 1.337, 19.629], [3.742, 2.866, 19.245], [5.672, 5.575, 24.007], [0.416, 3.167, 22.003], [4.563, 3.186, 17.319], [10.374, 9.597, 17.18], [5.67, 1.759, 22.484], [9.169, 3.131, 23.955], [2.166, 8.383, 23.953], [5.668, 0.323, 24.01], [2.17, 0.325, 24.011], [3.918, 0.644, 22.192], [7.418, 3.167, 22.0], [9.147, 8.733, 18.543], [5.367, 1.392, 16.644], [8.434, 3.212, 17.101], [0.619, 1.376, 19.391], [3.79, 6.255, 19.568], [3.332, 5.814, 17.542], [2.529, 4.6, 19.604], [0.418, 9.672, 23.582], [7.419, 9.671, 23.58], [9.17, 0.322, 24.012], [1.716, 9.359, 16.593], [6.602, 9.872, 19.522], [5.706, 6.997, 20.411], [2.943, 7.747, 16.802], [9.144, 7.058, 20.429], [7.419, 0.642, 22.193], [1.278, 4.754, 17.93], [6.941, 5.016, 19.988], [9.168, 8.38, 23.95], [0.4, 7.926, 19.776], [5.083, 4.556, 19.628], [7.42, 4.425, 23.58], [5.492, 1.792, 20.352], [9.168, 5.574, 24.009], [7.63, 3.443, 19.106], [0.419, 4.424, 23.586], [2.431, 1.513, 20.354], [5.668, 3.134, 23.952], [4.142, 0.329, 15.502], [0.419, 0.64, 22.192], [0.421, 5.889, 22.193], [2.168, 3.134, 23.957], [9.171, 7.008, 22.48], [3.91, 8.419, 21.998], [9.247, 1.452, 20.268], [3.918, 5.893, 22.192], [10.003, 3.977, 18.053], [7.262, 6.353, 18.603], [1.911, 1.69, 15.743], [4.081, 9.998, 19.936], [7.89, 5.951, 13.255], [3.427, 4.724, 14.672], [3.747, 4.244, 12.384], [5.361, 9.278, 14.49], [10.039, 9.44, 12.706], [4.675, 7.577, 15.817], [9.464, 2.3, 12.055], [1.763, 7.607, 11.768], [5.248, 5.064, 16.116], [3.054, 2.076, 13.156], [6.923, 10.493, 15.596], [0.897, 6.871, 18.13], [7.547, 4.614, 16.163], [2.236, 10.032, 12.146], [3.834, 8.104, 18.617], [1.147, 4.449, 15.867], [5.927, 2.565, 15.05]]}, "notes_on_the_results": {"known_limit": "Where our DFT code holds a lanthanide's 4f shell in the core, it uses pslibrary's PAW files with an added f projector. That projector was set by agreement with VASP, so a repeat in VASP isn't wholly independent. "}, "run_times": ["melt and quench of 2 cells with the learned potential PET-MAD, 64 runs (163 atoms): 4,009 to 5,451 s each on 4 vCPUs (AMD EPYC).", "r²SCAN relaxation in our DFT code, 128 runs (163 atoms): 138 to 1,197 s each on 16 vCPUs (AMD EPYC, Intel Xeon).", "HSE06 single point in our DFT code, 4 runs (163 atoms): 580 to 788 s each on 16 vCPUs (AMD EPYC)."]}